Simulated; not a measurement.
{"material": "amorphous Hf₉₅Zr₅ oxide", "family": "optical oxide films and glasses", "design": {"base": "Hf", "second": "Zr", "second_percent": 5, "third": null, "third_percent": 0, "fourth": null, "fourth_percent": 0}, "nominal_atomic_percent": {"Hf": 31.67, "O": 66.67, "Zr": 1.67}, "method": "One cell of this glass, which learned potentials quenched from the melt and DFT then relaxed. One cell's values scatter about the glass's. Springs kept the hot anions from pairing. So fast a quench leaves more disorder than a real glass has, and the composition may really crystallise or unmix. VASP then calculated the cells in r²SCAN+rVV10 at one k-point, without spin. A cell counts as relaxed if no force is over 0.15 eV/Å. A learned potential proposes how the ions follow a strain or a field, and directions in which it slides are pinned. That can leave one cell's modulus a fifth too high. The moduli are Voigt's averages, an upper bound. Neighbours are counted within 1.32 times the cation's usual distance to its three nearest anions, and their means are over the cations. The mean bond length averages each kind of bond's median. The formation energy is from the elements' crystals and molecules, whose runs had their own cutoff and k-meshes, with no correction. The electrons' responses are plain r²SCAN's. The spectrum is of independent electrons on a finer mesh, with the empty bands raised by HSE06's shift. Tauc's line is fitted where α is 30,000 to 200,000 per cm, and no gap is given where it ends well below the cells' lowest transitions. The index is at 633 nm, from ε∞ in a finite field, with that spectrum's dispersion.", "check_against_measurements": {"summary": "Against measurements on dense films and bulk glasses of oxides and oxynitrides, this method's mean error, and its root-mean-square error in a change, were: density 1% low and 5% (45 cases); Young's modulus 18% low and 21% (29 cases); index 1% high and 3% (34 cases); dielectric constant κ 3% low and 37% (76 cases); Tauc gap 13% low and 23% (31 cases, and 1 with no value). Over amorphous materials of all sorts, they were 1% high and 2% for 50 bond lengths, and 1% high and 13% for 53 coordination numbers. No formation energy or thermal conductivity was compared.", "properties": {"density": {"bar": "met", "least_change_taken_as_resolved": "12%"}, "Young's modulus": {"bar": "missed, with an error in a change of 21% (23% among films), against a bar of 11% and 64% for predicting no change", "least_change_taken_as_resolved": "26%"}, "refractive index": {"bar": "missed, with an error in a change of 4.1% among films, against a bar of 3.5% and 19% for predicting no change", "least_change_taken_as_resolved": "7%"}, "dielectric constant κ": {"bar": "missed, with an error in a change of 37% (45% among films), against a bar of 15% and 90% for predicting no change", "least_change_taken_as_resolved": "57%"}, "Tauc gap": {"bar": "missed, with an error in a change of 23%, against a bar of 9% and 39% for predicting no change", "least_change_taken_as_resolved": "26%"}, "mean bond length": {"bar": "missed, with an error in a change of 2.7% among films, against a bar of 2% and 22% for predicting no change", "least_change_taken_as_resolved": "4%"}, "mean coordination number": {"bar": "missed, with an error in a change of 13% (15% among films), against a bar of 10% and 69% for predicting no change", "least_change_taken_as_resolved": "17%"}}}, "atoms_in_the_cell": {"Hf": 31, "O": 66, "Zr": 2}, "density_g_per_cm3": 9.473, "youngs_modulus_gpa": 156.815, "mean_coordination": 6.727, "mean_bond_length_angstrom": 2.122, "formation_energy_ev_per_atom": -3.733, "static_dielectric_constant": 20.813, "refractive_index": 2.124, "tauc_gap_ev": 5.382, "bulk_modulus_gpa": 139.563, "shear_modulus_gpa": 59.728, "electronic_dielectric_constant": 4.378, "hse06_gap_between_levels_at_gamma_ev": 5.461, "failures": [], "structure_from_the_learned_potential": {"cubic_cell_side_angstrom": 10.638, "positions_angstrom": {"Hf": [[0.537, 6.481, 6.432], [3.591, 0.745, 2.329], [8.703, 1.516, 5.378], [0.177, 6.446, 9.673], [0.258, 2.963, 7.854], [8.38, 8.432, 7.766], [5.304, 2.659, 7.928], [8.5, 8.864, 0.946], [3.053, 6.749, 1.073], [3.16, 8.213, 4.604], [0.388, 10.171, 6.737], [5.348, 8.735, 2.162], [6.57, 5.963, 2.837], [0.629, 8.29, 2.324], [3.115, 4.932, 5.709], [0.956, 10.027, 10.261], [10.445, 1.268, 2.679], [5.407, 2.937, 4.535], [8.132, 4.346, 8.142], [8.647, 0.954, 9.055], [3.236, 4.94, 9.014], [8.702, 3.9, 0.682], [6.143, 6.239, 6.279], [7.147, 1.121, 1.934], [3.355, 7.946, 7.723], [1.487, 2.198, 5.064], [8.971, 4.478, 4.443], [4.21, 10.04, 9.925], [1.903, 2.629, 0.218], [5.688, 10.256, 6.876], [4.97, 3.764, 0.973]], "O": [[2.172, 6.757, 9.75], [8.065, 0.128, 0.238], [4.122, 9.725, 3.425], [7.428, 4.999, 10.048], [3.25, 3.094, 4.636], [2.017, 6.406, 4.879], [1.594, 3.702, 9.145], [7.467, 10.27, 8.07], [8.649, 0.529, 3.508], [2.179, 8.798, 1.017], [5.6, 4.207, 2.855], [7.119, 9.722, 2.406], [5.072, 8.858, 8.446], [3.957, 9.405, 6.177], [8.841, 2.21, 1.78], [9.622, 1.253, 7.239], [7.458, 2.879, 4.489], [6.359, 7.816, 3.802], [4.674, 8.161, 0.27], [9.249, 8.308, 2.86], [5.022, 4.874, 5.123], [10.1, 9.904, 8.666], [6.352, 4.36, 7.194], [4.042, 7.212, 2.87], [7.363, 5.719, 4.774], [10.329, 8.138, 0.163], [0.578, 1.331, 9.669], [3.725, 3.858, 7.337], [1.516, 1.363, 6.894], [9.94, 6.05, 5.016], [8.295, 4.94, 2.477], [7.192, 0.099, 5.438], [0.526, 2.781, 1.484], [7.528, 6.456, 7.873], [7.807, 8.182, 9.762], [1.371, 6.516, 2.029], [1.492, 8.961, 3.918], [2.963, 4.734, 0.463], [6.863, 8.335, 6.285], [10.187, 7.458, 7.989], [1.577, 8.43, 6.571], [7.25, 2.329, 8.367], [10.563, 10.273, 1.457], [2.662, 0.616, 0.336], [5.4, 1.512, 3.079], [2.469, 9.465, 8.945], [9.306, 3.028, 9.406], [10.237, 5.059, 8.054], [0.013, 0.571, 4.99], [6.682, 2.725, 0.729], [5.137, 10.604, 1.04], [10.08, 5.228, 0.304], [4.519, 3.386, 9.649], [9.399, 9.095, 5.998], [4.712, 6.342, 8.674], [5.254, 1.634, 6.156], [1.174, 3.927, 6.161], [2.288, 6.001, 7.448], [4.224, 6.951, 6.086], [4.889, 0.731, 8.577], [10.263, 2.835, 4.164], [7.043, 7.392, 1.326], [1.846, 1.148, 3.271], [3.487, 2.608, 1.604], [9.033, 3.521, 6.41], [5.266, 5.769, 0.885]], "Zr": [[6.302, 6.781, 9.954], [7.934, 9.091, 4.386]]}}, "structure_relaxed_by_dft": {"cubic_cell_side_angstrom": 10.588, "positions_angstrom": {"Hf": [[0.517, 6.425, 6.384], [3.579, 0.753, 2.336], [8.683, 1.526, 5.377], [0.213, 6.385, 9.625], [0.229, 2.958, 7.821], [8.377, 8.391, 7.78], [5.263, 2.628, 7.857], [8.462, 8.78, 0.985], [3.075, 6.706, 1.062], [3.146, 8.217, 4.621], [0.409, 10.143, 6.745], [5.341, 8.704, 2.173], [6.342, 5.917, 2.954], [0.639, 8.207, 2.324], [3.124, 4.968, 5.603], [0.948, 9.987, 10.234], [10.421, 1.277, 2.664], [5.396, 2.95, 4.506], [8.069, 4.336, 8.062], [8.581, 0.959, 9.049], [3.205, 4.904, 8.913], [8.544, 3.896, 0.67], [6.114, 6.259, 6.255], [7.126, 1.105, 1.956], [3.297, 7.89, 7.743], [1.497, 2.237, 5.047], [8.915, 4.468, 4.336], [4.202, 10.004, 9.889], [1.955, 2.628, 0.175], [5.679, 10.192, 6.859], [4.965, 3.736, 0.865]], "O": [[2.236, 6.764, 9.66], [8.058, 0.091, 0.275], [4.074, 9.666, 3.414], [7.22, 4.899, 9.97], [3.273, 3.118, 4.596], [1.995, 6.409, 4.815], [1.495, 3.801, 9.123], [7.43, 10.201, 8.087], [8.636, 0.537, 3.505], [2.193, 8.735, 1.035], [5.587, 4.055, 2.752], [7.109, 9.67, 2.434], [5.054, 8.769, 8.431], [3.939, 9.384, 6.175], [8.811, 2.227, 1.766], [9.58, 1.219, 7.24], [7.437, 2.883, 4.462], [6.289, 7.825, 3.887], [4.654, 8.127, 0.27], [9.224, 8.248, 2.88], [5.035, 5.016, 4.866], [10.041, 9.854, 8.667], [6.313, 4.313, 7.036], [4.102, 7.121, 2.867], [7.38, 5.738, 4.79], [10.311, 8.084, 0.175], [0.612, 1.35, 9.592], [3.766, 3.896, 7.216], [1.527, 1.415, 6.89], [9.913, 6.024, 4.929], [8.129, 4.916, 2.456], [7.194, 0.107, 5.458], [0.605, 2.745, 1.473], [7.522, 6.409, 7.836], [7.789, 8.102, 9.762], [1.381, 6.427, 1.991], [1.478, 8.941, 3.901], [2.968, 4.705, 0.419], [6.852, 8.308, 6.308], [10.191, 7.434, 7.985], [1.593, 8.387, 6.529], [7.201, 2.317, 8.29], [10.534, 10.208, 1.476], [2.664, 0.597, 0.345], [5.396, 1.456, 3.128], [2.452, 9.442, 8.908], [9.23, 3.025, 9.359], [10.15, 5.053, 7.982], [0.039, 0.604, 5.009], [6.644, 2.62, 0.647], [5.137, 10.55, 1.054], [9.882, 5.261, 0.272], [4.302, 3.193, 9.565], [9.392, 9.049, 6.009], [4.722, 6.253, 8.601], [5.219, 1.607, 6.112], [1.172, 3.978, 6.112], [2.266, 5.971, 7.385], [4.182, 6.93, 6.08], [4.892, 0.702, 8.526], [10.238, 2.849, 4.129], [6.954, 7.343, 1.403], [1.857, 1.16, 3.288], [3.516, 2.6, 1.593], [9.012, 3.476, 6.382], [5.186, 5.743, 0.889]], "Zr": [[6.232, 6.769, 9.935], [7.928, 9.04, 4.401]]}}, "run_times": ["melt and quench on the learned potential PET-MAD-S 1.6, 4 runs (99 atoms): 4,427 to 6,131 s each on 4 vCPUs (AMD EPYC).", "r²SCAN+rVV10 relaxation in VASP, 6 runs (99 atoms): 254 to 1,139 s each on 16 vCPUs (AMD EPYC, Intel Xeon).", "r²SCAN response to a field in VASP, 4 runs (99 atoms): 843 to 1,996 s each on 16 vCPUs (AMD EPYC, Intel Xeon).", "r²SCAN+rVV10 force constants in VASP, 4 runs (99 atoms): 534 to 1,005 s each on 16 vCPUs (AMD EPYC, Intel Xeon).", "r²SCAN+rVV10 elastic constants in VASP, 6 runs (99 atoms): 823 to 1,295 s each on 16 vCPUs (AMD EPYC, Intel Xeon).", "HSE06 levels in VASP, 4 runs (99 atoms): 173 to 1,068 s each on 16 vCPUs (AMD EPYC, Intel Xeon).", "r²SCAN optical spectrum in VASP, 4 runs (99 atoms): 512 to 818 s each on 16 vCPUs (AMD EPYC, Intel Xeon).", "melt and quench on the learned potential PET-MAD-S 1.6 (with VASP's single points, to correct its pressure), 2 runs (99 atoms): 7,315 to 7,684 s each on 4 vCPUs (AMD EPYC)."]}